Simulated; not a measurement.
{"formula": "K2CoO2", "space_group": "P2_1/c", "property": "lattice thermal conductivity", "of": {"temperature_K": 600}, "method": {"name": "the phonons' Boltzmann equation with three-phonon, four-phonon and isotope scattering but none by spins, and wave-like tunnelling between branches, on forces from r²SCAN+U", "program": "The DFT code, phono3py 4.13 and FourPhonon 1.3, with our own scripts for the force constants", "known_error": "In our tests near 300 K, some in PBEsol, crystals that were too anharmonic for this method or had imaginary modes came out at 0.3 to 4 times the measured value."}, "notes": ["The crystal is taken as perfectly ordered, and any mixing of its elements on one kind of site, as in a solid solution, would usually lower the conductivity, and greatly if their masses differ widely.", "The forces are those of the antiferromagnetic state that was calculated, at 0 K. Heat that the spins carry is left out, and so is their scattering of phonons. That scattering would lower the lattice's part, above all where the spins are disordered. In our test at 300 K, MnF₂, MnO and MnTe, and NiO and Fe₂O₃ with a U, came out at 0.7 to 1.4 times their measured conductivities, but Cr₂O₃ at 3.4 times.", "An element's sites are numbered in the order in which the structure lists them.", "Wavevectors q are in the reciprocal axes of the conventional cell.", "The remaining notes are on the crystal's structure and ground state.", "In our tests on oxides, the gap in r²SCAN with a U missed measured ones by 0.5 eV on average, and was about as often too wide as too narrow.", "r²SCAN+U can choose the wrong magnetic order, or give one to a crystal that really has none."], "caution": "Some of these results are doubtful; see the notes after them.", "structure": {"cell": {"a": 6.532, "b": 9.474, "c": 6.896, "beta": 116.74}, "sites": [["K", "4e", 0.2172, 0.0851, 0.3968], ["K", "4e", 0.2508, 0.7375, 0.6392], ["Co", "4e", 0.3025, 0.0677, 0.9045], ["O", "4e", 0.0447, 0.1518, 0.7253], ["O", "4e", 0.4885, 0.0175, 0.1962]], "relaxed_in": "r²SCAN+U (U = 2.3 eV on Co)", "starting_structure": "a calculated one from the Materials Project"}, "values": {"conductivity_W_per_m_K": null}, "ground_state": {"method": "r²SCAN+U", "program": "dft", "energy_above_hull_meV_per_atom": 7, "magnetic_order": "antiferromagnetic"}, "notes_on_the_results": {"notes": ["The conductivity isn't settled, since in displacements as large as thermal motion's at 600 K the cubic forces are 35.1% of the harmonic ones, and we trust force constants of the lattice at rest only up to 30%. The fitted force constants give no imaginary phonon.", "Its phonons' widths are on average 12.6% of their frequencies, where we trust this perturbation theory only up to 8%. Without four-phonon scattering, whose calculated rates are unsure once they are so high, the mean width would be 6.1%. The solution itself came to 0.87 W/(m K), as a mean over directions. That and the figures below may be far off, and count as no values. In our tests, crystals that were too anharmonic mostly came out at 0.4 to 0.9 times their measured conductivities, but CuI at 4 times. The force constants were fitted to the forces in 70 randomly displaced supercells, with Born charges found by perturbation theory with PBEsol+U, on the crystal as relaxed in that, with a U of 3.32 eV on Co.", "By direction, the solution came to 0.83 W/(m K) along a, 0.82 along b and 0.82 along c, and its principal values are 0.75, 0.82 and 1.03. The lowest lies 31° from c.", "The heat capacity is 2.09 MJ/(m³ K). In displacements as large as classical thermal motion's, the cubic forces are 35% of the harmonic ones. The strongest bonds set that figure, which says little of a loosely held atom. Over all the modes, most of which carry little heat, the phonons' widths are on average 12.6% of their frequencies, and would be 6.1% without four-phonon scattering. Four-phonon collisions make 30% of the scattering of those that carry the heat.", "Half of the heat is carried by phonons below 48 cm⁻¹, and nine tenths below 135, in a spectrum that reaches 741 and whose widest gap runs from 279 to 376. Half is carried by free paths of over 3.4 nm, in modes that hold 1.5% of the heat capacity. Half is carried by phonons that are faster than 2.1 km/s, and half by those that live longer than 1.5 ps. These medians follow whichever modes still carry the heat, so more scattering can raise them.", "By frequency, in steps of 25 cm⁻¹ from zero, the shares of the heat are 13, 38, 24, 8, 5, 4, 2, 0 and 0%, with 5% above 225. By branch, counted from the lowest at each wavevector, the first 6 carry 22, 22, 20, 7, 5 and 1%, and the other 54 together 23%.", "These are the 8 modes with the largest shares of the heat on this mesh of 315 wavevectors, each with its number of equivalent wavevectors, its frequency, speed and lifetime, and their joint share: branch 3 at q = (1/9, 0, 0), ×2, 28 cm⁻¹, 4.4 km/s, 6.1 ps, 2.8%; branch 3 at q = (0, 0, 1/7), ×2, 34 cm⁻¹, 4.4 km/s, 5.0 ps, 2.6%; branch 3 at q = (0, 1/5, 0), ×2, 30 cm⁻¹, 4.2 km/s, 4.8 ps, 2.5%; branch 3 at q = (1/9, 1/5, 0), ×4, 43 cm⁻¹, 4.3 km/s, 2.3 ps, 1.9%; branch 2 at q = (1/9, 1/5, 0), ×4, 19 cm⁻¹, 2.1 km/s, 8.2 ps, 1.7%; branch 1 at q = (0, 1/5, 1/7), ×4, 22 cm⁻¹, 2.3 km/s, 6.0 ps, 1.4%; branch 2 at q = (1/9, 0, −1/7), ×2, 15 cm⁻¹, 2.1 km/s, 11 ps, 1.3%; branch 3 at q = (1/9, 1/5, −1/7), ×4, 40 cm⁻¹, 3.8 km/s, 1.8 ps, 1.2%. The modes nearest Γ also stand for the longer waves that the mesh misses, so their shares, and those of the lowest frequencies, depend on the mesh. The four-phonon rates are sampled at random, so the lifetime and share of a mode that is scattered mostly that way can be far off.", "It would be 36% higher without four-phonon scattering, the same with one isotope of each element, and the same by relaxation times, which treat every collision as resisting the flow. Tunnelling between modes gives 45% of it, or 0.39 W/(m K), which is left out of the shares of the heat above. Our own correction for the longest sound waves, which phono3py's mesh samples poorly, gives 6% of the conductivity. In grains of 100 nm, whose walls scatter every phonon, it is 0.83 W/(m K), or 95% as much. That includes 0.39 W/(m K) of tunnelling, which was calculated again with the walls' scattering added to the modes' widths. Of the heat in those grains, tunnelling aside, half is carried below 51 cm⁻¹ and nine tenths below 139, and the lowest three branches carry 62%. Tunnelling isn't calculated again for the mean values without four-phonon scattering and with one isotope of each element, but is held at 0.39 W/(m K).", "By the fitted force constants, the lowest optical mode at Γ is 54 cm⁻¹, moving the atoms mostly along c, with 50% of its kinetic energy on Co, 36% on K (35% on K1) and 15% on O (13% on O2); and the lowest mode of the waves that double the cell, at q = (0, 1/2, 0), is 31 cm⁻¹, moving the atoms mostly along c, with 46% of its kinetic energy on K (25% on K1 and 21% on K2), 36% on Co and 19% on O (10% on O2). Under 40 cm⁻¹ the fit can be off by tens of cm⁻¹, and can hide a weak instability. A mode can be low because its atoms are heavy, so these shares needn't show which atom is held most loosely.", "At 600 K its phonons are strongly damped. Heat then also shifts their frequencies, which is left out, and can change the value by a third or more.", "A separate calculation of its harmonic spectrum, by frozen waves, found no imaginary mode at its own wavevectors.", "The remaining notes are on the crystal's structure and ground state.", "The lowest calculated mixture of competing phases rests on the fitted energy of Co, with which that metal's compounds are usually off by 0.1 eV for each of its atoms, and seldom by over 0.3. Alloys and other metal-rich compounds of Co are left out in r²SCAN+U, and one of them might lower the mixture."]}, "run_times": {"this_property": ["Drawing of randomly displaced supercells: 2 s on 4 vCPUs (AMD EPYC).", "r²SCAN+U single point, 74 runs (spin-polarised): from 14 s (60 atoms, 2 k-points) to 1.9 min (100 atoms, 6 k-points) on 16 vCPUs (AMD EPYC), summing to 53 min.", "PBEsol+U single point, 4 runs (20 atoms, spin-polarised): from 19 s (20 k-points, light settings) to 34 s (24 k-points) on 4 vCPUs (AMD EPYC), summing to 1.8 min.", "PBEsol+U single point (20 atoms, 96 k-points, spin-polarised): 26 s on 16 vCPUs (AMD EPYC).", "PBEsol+U search for the lowest filling of the orbitals, 2 runs (20 atoms, spin-polarised, light settings): 24 s (10 k-points) and 47 s (8 k-points) on 4 vCPUs (AMD EPYC).", "PBEsol+U relaxation (20 atoms, 24 k-points, spin-polarised, 6 steps): 20 s on 16 vCPUs (AMD EPYC).", "PBEsol+U single point with band energies, 2 runs (20 atoms, 96 k-points, spin-polarised): 30 s (bands at 20 k-points) and 53 s (bands at 77 k-points) on 16 vCPUs (AMD EPYC).", "PBEsol+U DFPT permittivity and Born charges with their ground state (20 atoms, 48 k-points, further k-points of its own for the field's response, spin-polarised): 1.8 min on 16 vCPUs (AMD EPYC).", "phono3py and FourPhonon, phonon Boltzmann transport with three-phonon scattering and randomly sampled four-phonon processes, after a fit of force constants to given forces (20 atoms, 315 three-phonon q-points): 4.1 min on 16 vCPUs (Intel Xeon).", "Together these used 17 vCPU-hours."]}}